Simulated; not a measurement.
{"formula": "Rb2CuTaSe4", "space_group": "Fddd", "property": "point defect", "of": {"defect": "Ti on Ta's site"}, "method": {"name": "HSE06 supercell at one k-point, with the atoms held where r²SCAN+rVV10 left them after a search in PBEsol, and corrected for its size", "program": "VASP 6.6.1, with our DFT code for the band gap and the permittivities, and pydefect 0.10.1 for the correction", "known_error": "Only two deep acceptors' levels were checked, which were 0.06 and 0.13 eV deeper than measured; it binds localised holes less deeply than our study in r²SCAN, by up to 2 eV in the widest gaps."}, "notes": ["Charges from +1 to −1 were calculated, in a supercell of 48 atoms whose images lie 11.0 Å apart. There, at one mean-value k-point, away from Γ, VASP relaxed seven defect structures with PBEsol, and then, with r²SCAN+rVV10, the best at each charge that the defect held. A relaxation stops, often at its first step in the second functional, once it is predicted to gain under 4 meV more in the first or 8 meV in the second, and that gain is counted. One that runs out of steps may have up to 50 meV left. The size correction (after Kumagai and Oba) uses a static permittivity of 6.3 to 7.5 by axis.", "Where Ti has a partly filled d or f shell, its levels are less sure, since its structures and spins come from semilocal functionals, and a hybrid too can misplace such a shell.", "Only the nearest neighbours are listed, so longer bonds may be left out.", "The remaining notes are on the crystal's structure and ground state.", "r²SCAN+rVV10 puts Cu's and Ag's filled d levels too high, so such a compound's gap is typically 0.6 to 1.1 eV too narrow, and can close."], "caution": "Some of these results are doubtful; see the notes after them.", "values": {"host_band_gap_eV": 2.91, "stable_charges": [0, -1], "further_charges_may_be_stable": true, "transition_levels": [{"charges": "0/-1", "above_valence_band_eV": 0.65, "below_conduction_band_eV": 2.26}]}, "structure": {"origin_choice": 2, "cell": {"a": 5.737, "b": 13.816, "c": 24.436}, "sites": [["Rb", "16g", 0.125, 0.125, 0.4457], ["Cu", "8a", 0.125, 0.125, 0.125], ["Ta", "8b", 0.125, 0.125, 0.625], ["Se", "32h", 0.1198, 0.2747, 0.9314]], "relaxed_in": "r²SCAN+rVV10", "starting_structure": "a measured one from the Crystallography Open Database"}, "ground_state": {"method": "r²SCAN+rVV10", "program": "our DFT code", "energy_above_hull_meV_per_atom": 0, "magnetic_order": "none"}, "notes_on_the_results": {"notes": ["VASP then ran HSE06 on three of the defect's structures and on the perfect cell, with the atoms held. Those are the states that were stable in r²SCAN or might become so, with any other spin that lay lowest in PBEsol but that neither of the two could hold, and the hybrid hasn't tested any other charge. The valence-band top is the perfect cell's highest level, moved by r²SCAN's step from its k-point to the true top, and the gap of 2.9 eV is HSE06's by our DFT code. These values leave out spin–orbit coupling, which narrows the ground state's gap by 0.04 eV.", "As the Fermi level rises through the gap, the defect's charge goes from 0 to −1. (0/−1) lies 0.65 eV above the valence-band top and 2.26 eV below the conduction-band bottom. No positive state was found to be stable in the gap (but no starting structure put a second hole into the first one's distortion).", "Counting from the valence-band top, the study from r²SCAN+rVV10's energies, in the same gap, has (0/−1) at 0.96 eV. That study's energy at a charge of 0 isn't plain r²SCAN's, whose self-interaction tends to spread a carrier. The trapped hole's energy is taken from its orbital, as calculated in the same structure without that carrier.", "At a charge of −1, it has 4 Se at 2.39 Å and 2 Cu at 2.88 Å, where Ta had 4 Se at 2.41 Å and 2 Cu at 2.87 Å. At a charge of 0, with one unpaired electron and 55% of the atoms' spin on one Cu and two Se, it has 4 Se at 2.38 Å and 2 Cu at 2.87 to 2.94 Å, where Ta had 4 Se at 2.41 Å and 2 Cu at 2.87 Å.", "With self-interaction taken out, the study in r²SCAN traps a hole 0.96 eV from the valence-band top, at a charge of 0. Methods can differ by half an eV or more on such a carrier, even on one structure.", "HSE06 often makes so wide a gap too narrow, by a few tenths of an eV or, in the widest, by over 2 eV, so levels may lie further from one edge or both than is given, and one just inside the true gap may be missed."]}, "run_times": {"this_property": ["Our DFT code, r²SCAN single point, 2 runs (16 atoms): 17 s (20 k-points) and 29 s (80 k-points) on 4 vCPUs (AMD EPYC).", "Our DFT code, r²SCAN single point with band energies, 2 runs (16 atoms, 20 k-points): 12 s (bands at 27 k-points) and 17 s (bands at 64 k-points) on 16 vCPUs (AMD EPYC).", "Our DFT code, HSE06 single point with band energies (16 atoms, 24 k-points, bands at 4 k-points): 3.4 min on 16 vCPUs (Intel Xeon).", "Our DFT code, r²SCAN single point with band energies (16 atoms, 75 k-points, bands at 4 k-points): 32 s on 4 vCPUs (Intel Xeon).", "Our DFT code, r²SCAN DFPT Γ-point phonons, permittivity and Born charges with their ground state (16 atoms, 40 k-points, further k-points of its own for the field's response): 76 s on 16 vCPUs (Intel Xeon).", "pydefect, finite-size charge corrections, 16 runs: 2 to 3 s each on 4 vCPUs (AMD EPYC), summing to 42 s.", "Its runs, timed or not, include those on the perfect crystal, and the semilocal search for the defect's structures."]}}